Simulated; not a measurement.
{"formula": "TiO2", "space_group": "Pnma", "property": "surface energy and band edges", "of": {"face": "(0 0 1)", "termination": "O, with O at 0.42 Å and Ti at 0.59 Å beneath it as cut"}, "method": {"name": "r²SCAN on a slab, with HSE06 for the band edges that are marked so", "program": "dft", "known_error": "In our tests on ten faces, ionisation energies were on average 0.4 eV off in HSE06 and 0.8 in r²SCAN, and up to 1.1 and 1.7 too low (MgO), and seven faces' affinities 0.3 and 0.4 eV off on average, and up to 0.9 and 1.2; the surface energy is untested."}, "notes": ["The cut breaks 7.2 Ti–O (1.87 Å) bonds per nm², for the two new faces together.", "The slab is bare and stoichiometric. A learned potential (PET-OMat) chose its cut and starting positions, from which r²SCAN relaxed it, with its middle held. A reconstruction may have been missed.", "The remaining notes are on the crystal's structure and ground state.", "A real form can lie above another if it is made at high pressure or temperature. DFT can also misrank two forms, as r²SCAN puts rutile above anatase, and hcp Co above bcc.", "The gap in r²SCAN is typically 20 to 30% too narrow, by our tests."], "caution": "Some of these results are doubtful; see the notes after them.", "structure": {"cell": {"a": 9.402, "b": 2.959, "c": 4.887}, "sites": [["Ti", "4c", 0.1365, 0.25, 0.0867], ["O", "4c", 0.2648, 0.25, 0.3785], ["O", "4c", 0.4736, 0.25, 0.7075]], "relaxed_in": "r²SCAN", "starting_structure": "a measured one from the Crystallography Open Database", "slab": {"atoms": 60, "thickness_A": 24.4, "surface_cell": {"a": 2.96, "b": 9.4, "gamma": 90.0}}}, "values": {"surface_energy_J_per_m2": 0.59, "ionisation_energy_eV": 7.84, "electron_affinity_eV": 4.89, "ionisation_energy_hse06_eV": 8.59, "electron_affinity_hse06_eV": 4.45, "gap_at_face_eV": 2.95, "tensile_surface_stress_averaged_over_directions_N_per_m": -0.5, "outer_atoms_move_out_from_slab_middle_A": {"O": -0.08}}, "measured": ["Measured on TiO2 (phase not stated): electron affinity 4.2 eV (approximate, solar cell photoanode).", "Measured on TiO2 (P42/mnm): ionisation energy 7.57 eV (single crystal, (001) face, UPS work function plus XPS valence-band edge).", "Measured on TiO2 (P42/mnm): ionisation energy 7.36 eV (single crystal, (001) face, photoelectron spectroscopy).", "Measured on TiO2 (rutile, P42/mnm): mean surface energy 2.2 J/m² (anhydrous surface).", "Measured on TiO2 (rutile, P42/mnm): mean surface energy 2.2 J/m² (surface enthalpy)."], "ground_state": {"method": "r²SCAN", "program": "dft", "energy_above_hull_meV_per_atom": 57, "magnetic_order": "none"}, "notes_on_the_results": {"notes": ["The surface stress isn't converged with thickness: a thinner slab gives -0.7 N/m.", "The remaining notes are on the crystal's structure and ground state.", "The crystal lies 57 meV per atom above another structure of this formula, a measured one (COD 7206075) in space group I4_1/amd."]}, "run_times": {"this_property": ["The learned potential PET-OMat, first guess at the structure, which DFT may not use (12 atoms): 10 s on 4 vCPUs (Intel Xeon).", "The learned potential PET-OMat, screening and relaxations of candidate slabs, 3 runs (at most 128 atoms): from 55 s (1 face) to 10 min (13 faces) on 16 vCPUs (AMD EPYC), summing to 13 min.", "r²SCAN relaxation in a fixed cell, 6 runs (cell with vacuum): from 11 s (24 atoms, 24 k-points, 5 steps) to 31 s (60 atoms, 12 k-points, 8 steps) on 16 vCPUs (AMD EPYC), summing to 2.1 min.", "r²SCAN single point, 9 runs: from 8 s (12 atoms, 105 k-points) to 44 s (36 atoms, 21 k-points, cell with vacuum) on 4 vCPUs (AMD EPYC), summing to 3.2 min.", "r²SCAN single point, 3 runs (cell with vacuum): from 10 s (36 atoms, 35 k-points) to 19 s (60 atoms, 21 k-points) on 16 vCPUs (AMD EPYC), summing to 44 s.", "r²SCAN single point with band energies, 3 runs (cell with vacuum): from 18 s (36 atoms, 35 k-points, bands at 43 k-points) to 37 s (60 atoms, 21 k-points, bands at 27 k-points) on 16 vCPUs (AMD EPYC), summing to 90 s.", "r²SCAN single point with band energies (12 atoms, 64 k-points, bands at 1 k-point): 8 s on 4 vCPUs (AMD EPYC).", "HSE06 single point with band energies (12 atoms, 64 k-points, bands at 2 k-points): 23 s on 16 vCPUs (Intel Xeon Platinum 8488C).", "HSE06 single point, 3 runs (cell with vacuum): from 21 s (24 atoms, 15 k-points) to 43 s (36 atoms, 10 k-points) on 16 vCPUs (AMD EPYC), summing to 1.7 min.", "Together these used 5.4 vCPU-hours.", "These runs were for 3 cuts of its faces together."]}}